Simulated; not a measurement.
{"formula": "Y2RhB10", "space_group": "Pbam", "property": "orbital make-up of the electronic states", "method": {"name": "r²SCAN, with Löwdin's projections of the states", "program": "our DFT code", "known_error": "In our tests on 61 crystals, our DFT code and VASP agreed within 0.05 eV on a centre and 1 point on a share nine times in ten, but another choice of orbitals often changes a share by 10 to 60% of itself, and typically moves a centre by 0.1 eV, or by 0.3 for an early metal's d and 0.7 for a metal's p."}, "notes": ["Our DFT code projects the states on free atoms' orbitals, made orthogonal by Löwdin's method, and our own script averages over energy, so counts and shares are approximate.", "A shell's centre is the mean energy of the middle 80% of its filled states, over all its element's atoms, and its marks are the means around their 10% and 90% points. Its count includes its share of the bonds, so a formally empty shell has one too.", "Energies are from the Fermi level, and states are counted down to −12 eV, or −17 for Y 4d and B 2p. A shell may have gaps between its marks, so its centre is a mean and needn't be a level. Weight in a distant band can pull a mark far out, and the centre too.", "Densities of states are of both spins, and are converged to about 5%, except beside narrow peaks and in dips. Those at the Fermi level are averaged over about 0.1 eV, so beside a steep edge they take in its tail.", "The rest of the states lies in shells that aren't named, such as most elements' outer s, or in no orbital, as between the atoms. Most metals' empty p shells aren't projected on, so their neighbours' counts and shares take in part of that weight.", "The d shell of Y is wide enough to take in part of the neighbours' states, so its weight in the filled states and at the Fermi level can be too high."], "values": {"filled_shells": {"Y 4d": {"electrons_per_atom": 1.7, "centre_eV": -4.18, "lower_mark_eV": -9.7, "upper_mark_eV": -0.7}, "Rh 4d": {"electrons_per_atom": 8.0, "centre_eV": -3.64, "lower_mark_eV": -6.6, "upper_mark_eV": -1.8}, "B 2p": {"electrons_per_atom": 2.5, "centre_eV": -5.24, "lower_mark_eV": -11.0, "upper_mark_eV": -1.8}}, "states_at_the_fermi_level_per_eV_per_atom": 0.15, "mean_states_per_eV_per_atom_in_ranges_from_the_fermi_level": {"−1.5 to 0 eV": 0.14, "−0.3 to 0 eV": 0.15, "0 to 0.3 eV": 0.17, "0 to 1.5 eV": 0.15}, "shares_at_the_fermi_level_percent": {"B 2p": 43, "Y 4d": 35, "Rh 4d": 17, "the rest": 5}, "states_at_the_fermi_level_per_eV_per_atom_of_its_element": {"Y 4d": 0.35, "Rh 4d": 0.35, "B 2p": 0.087}}, "structure": {"cell": {"a": 5.66, "b": 11.291, "c": 4.155}, "sites": [["Y", "4g", 0.2017, 0.3643, 0], ["Rh", "2b", 0, 0, 0.5], ["B", "4h", 0.0537, 0.1924, 0.5], ["B", "4h", 0.1194, 0.5424, 0.5], ["B", "4h", 0.1385, 0.6975, 0.5], ["B", "8i", 0.2183, 0.1186, 0.1988]], "relaxed_in": "r²SCAN", "starting_structure": "a calculated one from the Alexandria database"}, "ground_state": {"method": "r²SCAN", "program": "our DFT code", "energy_above_hull_meV_per_atom": 0, "magnetic_order": "none"}, "notes_on_the_results": {"notes": ["Within 1.5 eV of the Fermi level the density of states, per eV and atom and averaged over about 0.1 eV, is highest (0.26) at the lower end of that range. Within 1.5 eV of the Fermi level it is lowest (0.083) at −0.75 eV."]}, "run_times": {"this_property": ["Our DFT code, r²SCAN single point with density of states (26 atoms, 252 k-points, 1,152-point k-mesh for the density of states): 51 s on 16 vCPUs (AMD EPYC)."]}}